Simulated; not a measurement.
{"formula": "K2TeClF5", "space_group": "P2_1/c", "property": "effective masses", "method": {"name": "r²SCAN without spin–orbit coupling or phonons, as the bare bands' conductivity masses, averaged over each edge's carriers at 300 K", "program": "The DFT code and BoltzTraP2 26.3.1", "known_error": "We have no test on bands as narrow as its holes', whose masses depend strongly on the functional, and whose real carriers often hop as small polarons, while in our tests the electrons' masses of 12 semiconductors were 8% off HSE06's."}, "notes": ["A carrier's mass is the harmonic mean over directions.", "The distance to the next band is the least at one k-point, among the states within 0.1 eV of the edge.", "A density-of-states mass gives the effective density of states at 300 K, and can lie under the conductivity mass where a band isn't parabolic.", "Spin–orbit coupling on its heavy atoms can change the masses markedly.", "Values are capped at 50 mₑ. A heavier mass is only rough, and the interpolation's noise can make it far too light.", "Coordinates of k are in the reciprocal axes of the conventional cell.", "The remaining notes are on the crystal's structure and ground state.", "The gap of a halide in r²SCAN is typically 25 to 35% too narrow, by our tests.", "With spin–orbit coupling a gap in r²SCAN is usually too narrow, so it needn't be nearer the real one than the gap without."], "caution": "Some of these results are doubtful; see the notes after them.", "values": {"electron_mass_mₑ": 2.5, "electron_masses_by_direction_mₑ": {"along a": 1.3, "along b": 3.0, "normal to the ab plane": 9.8}, "electron_density_of_states_mass_mₑ": 3.7, "effective_density_of_conduction_states_at_300_K_per_cm3": 1.8e+20, "conduction_bottom_at": "near k = (0, 0.22, 0)", "distance_to_the_next_conduction_band_eV": 0.0, "hole_mass_mₑ": 37, "hole_masses_by_direction_mₑ": {"normal to the ab plane": 21, "along b": "over 50", "along a": "over 50"}, "hole_density_of_states_mass_mₑ": 17, "effective_density_of_valence_states_at_300_K_per_cm3": 1.8e+21, "valence_top_at": "near k = (0, 0.22, 0)", "distance_to_the_next_valence_band_eV": 0.0}, "structure": {"cell": {"a": 4.549, "b": 10.495, "c": 15.427, "beta": 106.06}, "sites": [["K", "4e", 0.1477, 0.0772, 0.3943], ["K", "4e", 0.1791, 0.6564, 0.4217], ["Te", "4e", 0.3287, 0.6315, 0.6809], ["Cl", "4e", 0.3339, 0.1302, 0.5983], ["F", "4e", 0.071, 0.139, 0.9015], ["F", "4e", 0.1196, 0.0057, 0.2278], ["F", "4e", 0.1292, 0.7427, 0.2407], ["F", "4e", 0.3575, 0.504, 0.5863], ["F", "4e", 0.3675, 0.7256, 0.0978]], "relaxed_in": "r²SCAN", "starting_structure": "a measured one from the Crystallography Open Database"}, "ground_state": {"method": "r²SCAN", "program": "dft", "energy_above_hull_meV_per_atom": 0, "magnetic_order": "none"}, "notes_on_the_results": {"notes": ["Holes, whose edge lies at a point near k = (0, 0.22, 0): 21.0 mₑ normal to the ab plane, 57 along b and 59 along a, with a harmonic mean of 36.5. Their density-of-states mass, with all bands and valleys, is 17.4 mₑ. At the edge's own wavevector, the next band lies 0.05 eV lower. Among the states within 0.1 eV of the edge, that vertical distance falls to zero.", "With spin–orbit coupling the conduction bottom is at Γ, so the electrons' masses may differ from these.", "With spin–orbit coupling the valence top is at Γ, so the holes' masses may differ from these.", "The remaining notes are on the crystal's structure and ground state.", "The ground state's band edges weren't searched for again with spin–orbit coupling, so its gap with that may be too wide."]}, "run_times": {"this_property": ["r²SCAN single point with band energies, 6 runs (36 atoms, 16 k-points): from 15 s (bands at 30 k-points) to 75 s (bands at 320 k-points) on 16 vCPUs (AMD EPYC), summing to 5.1 min.", "BoltzTraP2, band interpolation and Boltzmann transport (36 atoms, 18 bands, 567 irreducible k-points): 17 s on 4 vCPUs (AMD EPYC).", "Together these used 82 vCPU-minutes."]}}